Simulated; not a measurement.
{"formula": "CaYMg14", "space_group": "P-6m2", "property": "relaxed structure and formation energy", "method": {"name": "r²SCAN", "program": "dft", "known_error": "On alloys and other crystals with few anions or none in our tests, it missed measured formation enthalpies by 0.05 eV per atom and volumes by 1.5% on average. Its competing phases and elements may have used any of our builds. Put on one zero, their energies agreed within 0.13 meV per atom in nine of ten, but about one magnetic run in fifty ended in another state."}, "notes": ["A learned potential took the relaxation's first steps, and DFT finished it. No distortion of lower symmetry was looked for, except any that an order of spins or orbitals brings, so the crystal may be unstable against one.", "The hull is built from a list of measured and predicted phases of these elements, in the same method. Most of those were relaxed by a learned potential and then loosely by DFT, which in a few left the potential's cell as it was.", "In our tests the cohesive energies of 22 transition metals missed by 0.4 eV per atom on average, and a compound carries its elements' errors in proportion.", "The states at the Fermi level are averaged over about 0.1 eV.", "A label such as Mg1 counts that element's sites, in the structure's order.", "The formation energy is relative to fcc Ca, hcp Y (ferromagnetic in r²SCAN, unlike the real metal; the moments lower that metal by about 40 meV per Y atom) and hcp Mg.", "The relaxed crystal is itself among the listed phases, one from the Materials Project."], "caution": "Some of these results are doubtful; see the notes after them.", "values": {"formation_energy_eV_per_atom": 0.006, "energy_above_hull_meV_per_atom": 56, "cohesive_energy_eV_per_atom": 1.88, "band_gap_eV": 0.0, "states_at_fermi_level_per_eV_per_atom": 0.46, "unenhanced_sommerfeld_coefficient_mJ_per_K2_per_mol_of_atoms": 1.09, "density_g_per_cm3": 1.98, "volume_Å3_per_atom": 24.54, "magnetic_order": "none", "dimensions_of_bonding": 3, "is_polar": false, "nearest_neighbours_Å": {"Mg–Mg": 3.17, "Y–Mg": 3.23, "Ca–Mg": 3.27}, "neighbours": {"Ca": "12 Mg (6 at 3.27 and 6 at 3.31 Å) [anticuboctahedron]", "Y": "12 Mg (6 at 3.23 and 6 at 3.31 Å) [anticuboctahedron]", "Mg1": "12 Mg (3 at 3.23, 3 at 3.26 and 6 at 3.31 Å) [anticuboctahedron]", "Mg2": "10 Mg at 3.21 to 3.37 Å and 2 Ca at 3.31 Å [anticuboctahedron]", "Mg3": "10 Mg at 3.17 to 3.40 Å and 2 Y at 3.31 Å [anticuboctahedron]", "Mg4": "10 Mg at 3.17 to 3.39 Å, 1 Y at 3.23 Å and 1 Ca at 3.27 Å [anticuboctahedron]"}, "lowest_mixture_of_other_formulas": [{"formula": "Mg", "share_of_atoms": 0.531}, {"formula": "Y2Mg7", "space_group": "Cmcm", "share_of_atoms": 0.281, "formation_energy_eV_per_atom": -0.092, "structure_is_by_analogy": true}, {"formula": "CaMg2", "space_group": "P6_3/mmc", "share_of_atoms": 0.188, "formation_energy_eV_per_atom": -0.131, "structure_is_from": "the Materials Project"}], "energy_above_that_mixture_meV_per_atom": 56}, "structure": {"cell": {"a": 6.617, "c": 10.355}, "sites": [["Ca", "1a", 0, 0, 0], ["Y", "1b", 0, 0, 0.5], ["Mg", "2h", "1/3", "2/3", 0.2522], ["Mg", "3j", 0.503, 0.497, 0], ["Mg", "3k", 0.5044, 0.4956, 0.5], ["Mg", "6n", 0.8291, 0.1709, 0.2524]], "relaxed_in": "r²SCAN", "before_relaxation": {"source": "a calculated one from the Alexandria database", "space_group": "P-6m2", "cell": {"a": 6.635, "c": 10.399}, "sites": [["Ca", "1a", 0, 0, 0], ["Y", "1b", 0, 0, 0.5], ["Mg", "2h", "1/3", "2/3", 0.253], ["Mg", "3j", 0.5027, 0.4973, 0], ["Mg", "3k", 0.5033, 0.4967, 0.5], ["Mg", "6n", 0.829, 0.171, 0.2537]]}}, "notes_on_the_results": {"notes": ["Learned potentials relaxed some other structures of this formula and put them higher, and DFT didn't calculate them, so one may still be lower. The nearest is in space group Amm2, and is estimated to lie about 15 meV per atom higher.", "No moments survive from a start with parallel spins."]}, "run_times": {"relaxation_and_ground_state": ["The learned potential PET-MAD, first guess at the structure, which DFT may not use (16 atoms): 10 s on 4 vCPUs (AMD EPYC).", "r²SCAN single point, 3 runs (16 atoms): from 20 s (108 k-points, light settings) to 38 s (108 k-points, spin-polarised, light settings) on 4 vCPUs (AMD EPYC), summing to 86 s.", "r²SCAN single point (16 atoms, 700 k-points): 15 s on 16 vCPUs (AMD EPYC).", "r²SCAN relaxation, 2 runs (16 atoms): 15 s (144 k-points, 4 steps) and 20 s (700 k-points, 3 steps) on 16 vCPUs (AMD EPYC).", "r²SCAN single point with band energies (16 atoms, 144 k-points, bands at 74 k-points): 17 s on 16 vCPUs (AMD EPYC).", "Together these used 24 vCPU-minutes."]}}